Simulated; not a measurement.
{"formula": "Ba4OF6", "space_group": "P4_2/nmc", "property": "electronic permittivity and Born charges", "method": {"name": "HSE06 perturbation theory, with the ions held, on the structure from r²SCAN", "program": "dft", "known_error": "In our tests of HSE06 on 19 crystals without moments, the electronic permittivity was typically 2% from the measured one, and at worst 35% too low."}, "notes": ["The indices and the reflectance, at normal incidence, hold well below the gap and above the vibrations, and the polarisability is by Clausius and Mossotti's relation. A single permittivity is a mean over directions, and the single index and the reflectance follow from the mean electronic permittivity. The principal indices are listed lowest first, and the birefringence is their spread.", "Tensors have x along a and y in the plane of a and b, and a Born tensor is that of the atom at its site's listed position, with a row for each direction of the field. An element's sites are numbered in the structure's order.", "The structure's stability wasn't tested in HSE06.", "The remaining notes are on the crystal's structure and ground state.", "The gap of a halide in r²SCAN is typically 25 to 35% too narrow, by our tests."], "caution": "The crystal's structure or ground state is in some doubt; see the notes after the results.", "structure": {"origin_choice": 2, "cell": {"a": 8.701, "c": 6.255}, "sites": [["Ba", "8g", 0.25, 0.0037, 0.0441], ["O", "2a", 0.75, 0.25, 0.75], ["F", "4d", 0.25, 0.25, 0.2851], ["F", "8f", 0.5276, 0.4724, 0.25]], "relaxed_in": "r²SCAN", "starting_structure": "a calculated one from the Materials Project"}, "values": {"electronic_permittivity": 2.33, "refractive_index": 1.53, "principal_refractive_indices": [1.517, 1.532, 1.532], "birefringence": 0.015, "reflectance_below_the_gap": 0.044, "electronic_polarisability_Å3_per_formula_unit": 17.4, "electronic_permittivity_tensor": [[2.35, 0, 0], [0, 2.35, 0], [0, 0, 2.3]], "born_charges_e": [{"site": "Ba", "mean": 2.53, "tensor": [[2.44, 0, 0], [0, 2.68, -0.35], [0, -0.29, 2.48]]}, {"site": "O", "mean": -2.3, "tensor": [[-2.46, 0, 0], [0, -2.46, 0], [0, 0, -1.98]]}, {"site": "F1", "mean": -1.35, "tensor": [[-1.32, 0, 0], [0, -1.4, 0], [0, 0, -1.32]]}, {"site": "F2", "mean": -1.28, "tensor": [[-1.26, 0.04, 0.09], [0.04, -1.26, 0.09], [0.13, 0.13, -1.33]]}]}, "ground_state": {"method": "r²SCAN", "program": "dft", "energy_above_hull_meV_per_atom": 25, "magnetic_order": "none"}, "notes_on_the_results": {"notes": ["The remaining notes are on the crystal's structure and ground state.", "Learned potentials relaxed some other structures of this formula and put them higher, and DFT didn't calculate them, so one may still be lower."]}, "run_times": {"this_property": ["HSE06 single point (22 atoms, 8 k-points): 20 s on 16 vCPUs (AMD EPYC).", "HSE06 DFPT permittivity and Born charges with their ground state (22 atoms, 8 k-points, further k-points of its own for the field's response): 82 s on 16 vCPUs (AMD EPYC).", "Together these used 27 vCPU-minutes."]}}